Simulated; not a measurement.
{"formula": "Cs3As5O9", "space_group": "P31m", "property": "large polarons", "method": {"name": "r²SCAN, by Fröhlich's model and Feynman's solution of it, from the band masses, the Born charges and the vibrations at Γ", "program": "dft", "known_error": "In our tests on six simple semiconductors and halides, the electrons' coupling lay within 20% of the value that follows from measurements in five (listed by Devreese, arXiv:cond-mat/0004497) and was half of it in CuCl (whose measured phonon we took from memory), and holes, edges of d or f bands and compounds of Pb, Bi or Po weren't tested."}, "notes": ["Spin–orbit coupling is left out. Where an edge is made of the levels of As, other than s levels, it can change that carrier's mass severalfold, and the other values change with the mass.", "Masses are in electron masses, at the polar phonons' energy from each band edge, and α is the Fröhlich coupling. The model leaves out short-range forces, which can trap a carrier whatever its α.", "The remaining notes are on the crystal's structure and ground state.", "The gap in r²SCAN is typically 20 to 30% too narrow, by our tests."], "caution": "Some of these results are doubtful; see the notes after them.", "values": {"electron_frohlich_coupling": null, "electron_polaron_binding_meV": null, "electron_polaron_mass_m_e": null, "hole_frohlich_coupling": null, "hole_polaron_binding_meV": null, "hole_polaron_mass_m_e": null, "mean_longitudinal_polar_phonon_meV": null}, "structure": {"cell": {"a": 8.586, "c": 6.039}, "sites": [["Cs", "3c", 0.3703, 0, 0], ["As", "2b", "1/3", "2/3", 0.473], ["As", "3c", 0.7385, 0, 0.5046], ["O", "3c", 0.6822, 0, 0.2386], ["O", "6d", 0.1839, 0.7123, 0.629]], "relaxed_in": "r²SCAN", "starting_structure": "a measured one from the Crystallography Open Database"}, "ground_state": {"method": "r²SCAN", "program": "dft", "energy_above_hull_meV_per_atom": 0, "magnetic_order": "none"}, "notes_on_the_results": {"notes": ["A vibration at Γ is imaginary, at 34i cm⁻¹, so the crystal would distort. That vibration's kinetic energy is 84% O.", "ε∞ is 2.90. What follows is for the undistorted crystal, and leaves out any vibration that stays imaginary with the long wave's own field. By the others, 1/ε∞ − 1/ε₀, as a mean over directions, is 0.192. The longitudinal polar modes that screen most lie between 9 and 87 meV. One mean stands for them only roughly. Of all this, only ε∞ counts as a value.", "Electrons, at A: the conductivity mass is 0.61, and α uses ⟨√m⟩² = 0.65. Summed over the polar modes, α is 3.61, and with a mean phonon of 31 meV the length √(ħ/2mω) is 13.7 Å. The polaron is bound by 119 meV, and its mass is 1.5. None of these numbers for the electrons counts as a value, since the crystal would distort.", "Holes, at Γ: the conductivity mass is 3.4, and α uses ⟨√m⟩² = 3.1, over 2 bands. Summed over the polar modes, α is 7.91, and with a mean phonon of 31 meV the length √(ħ/2mω) is 6.3 Å. The polaron is bound by 298 meV, and its mass is 160. The bands' mixing, which is left out, would make the polaron heavier. By direction and band, the masses run from about 0.90 to 8.9 or more, so one mass stands for them only roughly. The polaron's binding and mass are unsure, since so strongly coupled a carrier may well trap itself and hop, which a large polaron's model doesn't describe. None of these numbers for the holes counts as a value, since the crystal would distort."]}, "run_times": {"this_property": ["r²SCAN DFPT Γ-point phonons, permittivity and Born charges with their ground state (17 atoms, 36 k-points, further k-points of its own for the field's response): 51 s on 16 vCPUs (AMD EPYC).", "r²SCAN single point with band energies, 2 runs (17 atoms, 36 k-points, bands at 56 k-points): 15 to 17 s each on 16 vCPUs (AMD EPYC).", "Together these used 22 vCPU-minutes."]}}